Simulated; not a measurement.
{"formula": "C10H8Cl2MnN2", "space_group": "Pban", "property": "magnetocrystalline anisotropy and orbital moments", "method": {"name": "r²SCAN with spin–orbit coupling, in the projected form, by second variation", "program": "dft", "known_error": "On insulators with first-row d³ or high-spin d⁵ ions in our tests, it missed the measured anisotropy by up to 0.35 meV per magnetic atom. On eight of those in the DFT code, second variation missed by up to 0.13 meV, which was half of that crystal's measured value, and gave the wrong sign for one with a tiny anisotropy. r²SCAN has no unique form for spins that can tilt. On 60 random magnets with small cells, in the DFT code but with older PAW data and coarser k-meshes, the spin–orbit part in its multicollinear form, which we trust less, differed from the projected form's by a median of 21%, and had the other sign for 6. In the projected form, second variation came within 10% of self-consistent runs for 56 of the 58 of those that had both."}, "notes": ["The anisotropy is for 0 K, and includes the dipolar energy. We haven't tested the orbital moments against measurements.", "The remaining notes are on the crystal's structure and ground state.", "Without a U, the gap in r²SCAN+rVV10 of a compound with moments on an open d shell can be several times too narrow.", "r²SCAN+rVV10 can choose the wrong magnetic order, or give one to a crystal that really has none."], "values": {"anisotropy_constant_MJ_per_m3": 0.056, "anisotropy_energy_meV_per_magnetic_atom": 0.088, "easy_axis": "a", "hard_axis": "c", "direction_is_clear_of_the_known_error": false, "orbital_moments_μB": {"spins along a": {"Mn": 0.004}, "spins along b": {"Mn": 0.003}}}, "structure": {"origin_choice": 2, "cell": {"a": 11.564, "b": 11.894, "c": 3.632}, "sites": [["N", "4g", 0.0557, 0.25, 0], ["H", "8m", 0.0468, 0.0844, 0.1616], ["H", "8m", 0.1671, 0.576, 0.1669], ["Mn", "2a", 0.25, 0.25, 0], ["C", "4g", 0.6864, 0.25, 0], ["C", "8m", 0.0043, 0.6573, 0.0869], ["C", "8m", 0.1238, 0.6533, 0.0887], ["Cl", "4j", 0.25, 0.1013, 0.5]], "relaxed_in": "r²SCAN+rVV10", "starting_structure": "a measured one from the Crystallography Open Database"}, "ground_state": {"method": "r²SCAN+rVV10", "program": "dft", "energy_above_hull_meV_per_atom": 186, "magnetic_order": "antiferromagnetic"}, "notes_on_the_results": {"notes": ["In the calculated order, spins are opposed in all of the Mn–Mn pairs at 3.63 Å. The real crystal's pattern can be another.", "Spin–orbit coupling is added to the collinear state by second variation. In r²SCAN the spin moments within atomic spheres are Mn ±4.25 μB. Without spin–orbit coupling, and on a rough k-mesh, the gap is about 1.3 eV.", "The easiest direction comes out as a. Spins along b cost 0.088 meV per magnetic atom more, and along c, the hardest, 0.159. The barrier between the first two is K = 0.056 MJ/m³. In our tests on insulators semilocal functionals have missed by as much as this K, so which direction is easiest is in some doubt.", "In meV per magnetic atom, the energy along b less that along a is made of +0.077 from spin–orbit coupling in second variation and +0.011 from the dipolar fields between the atoms (without a sample's shape). Half the change in each element's spin–orbit energy is N +0.003, H +0.000, Mn +0.048, C +0.001, Cl +0.026. That splits what two elements cause together equally between them, and would add up to the first part if second order were exact.", "Orbital moments are means over a site's atoms, projected on orthogonalised (Löwdin) atomic orbitals, in second variation, and positive where parallel to the atom's spin.", "The dipolar part is summed over the spin density of the run without spin–orbit coupling. It leaves out each atom's field on itself, taking an atom to be all the points that lie nearest to it. With touching spheres as the atoms, it would be +0.002 meV per magnetic atom, in place of +0.011.", "In its projected form, r²SCAN sees the spin density only along the direction that is being tested, so a tilt of the spins away from that direction has no exchange field.", "The finest k-mesh has 64 points, with a smearing of 0.05 eV. The directions are compared by their free energies at that smearing. The PAW data and the cutoff, of 561 eV, are the defaults of the DFT code."]}, "run_times": {"this_property": ["r²SCAN single point (92 atoms, 8 k-points, spin-polarised): 12 s on 16 vCPUs (Intel Xeon).", "NumPy and SciPy, dipolar sum over the spin density: 40 s on 16 vCPUs (Intel Xeon).", "r²SCAN single point with force-theorem magnetic anisotropy, continued from the converged state, 2 runs (92 atoms, 8 k-points, spin-polarised): 3.2 min and 7.3 min (64-point k-mesh for the non-self-consistent bands) on 16 vCPUs (Intel Xeon).", "Together these used 3.0 vCPU-hours."]}}